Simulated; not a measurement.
{"formula": "ScP3O9", "space_group": "Cc", "property": "pair of antisites", "of": {"defect": "O and P on each other's sites", "charge": 0}, "method": {"name": "r²SCAN supercell, relaxed in a fixed cell", "program": "dft", "known_error": "It wasn't checked against measurement; in our tests larger cells changed it by up to 0.52 eV, and may change it by more where the two atoms aren't neighbours or leave their sites."}, "notes": ["Only the neutral defect was calculated, though in a crystal with a gap a charged one may cost less.", "An element's sites are numbered in the order in which the structure lists them.", "The remaining notes are on the crystal's structure and ground state.", "The gap in r²SCAN is typically 20 to 30% too narrow, by our tests."], "caution": "Some of these results are doubtful; see the notes after them.", "values": {"energy_to_exchange_two_nearby_atoms_eV": null}, "structure": {"cell": {"a": 13.586, "b": 19.591, "c": 9.725, "beta": 127.08}, "sites": [["Sc", "4a", 0, 0.0776, 0], ["Sc", "4a", 0.0018, 0.4105, 0.0005], ["Sc", "4a", 0.4828, 0.2566, 0.9633], ["P", "4a", 0.1369, 0.1952, 0.3073], ["P", "4a", 0.1372, 0.1364, 0.8193], ["P", "4a", 0.1474, 0.4715, 0.8343], ["P", "4a", 0.2252, 0.3585, 0.7035], ["P", "4a", 0.2547, 0.3102, 0.2576], ["P", "4a", 0.2642, 0.0246, 0.776], ["P", "4a", 0.3432, 0.1371, 0.6508], ["P", "4a", 0.349, 0.1998, 0.1482], ["P", "4a", 0.3552, 0.469, 0.6674], ["O", "4a", 0.0312, 0.2185, 0.3036], ["O", "4a", 0.0449, 0.1048, 0.8358], ["O", "4a", 0.0551, 0.4612, 0.8678], ["O", "4a", 0.0905, 0.1692, 0.6523], ["O", "4a", 0.1068, 0.161, 0.1493], ["O", "4a", 0.1253, 0.4724, 0.2157], ["O", "4a", 0.1305, 0.3108, 0.57], ["O", "4a", 0.1342, 0.3329, 0.0977], ["O", "4a", 0.1459, 0.0072, 0.133], ["O", "4a", 0.1607, 0.4009, 0.7679], ["O", "4a", 0.2161, 0.1443, 0.4644], ["O", "4a", 0.2159, 0.1906, 0.9692], ["O", "4a", 0.2326, 0.2558, 0.3594], ["O", "4a", 0.2414, 0.0819, 0.8702], ["O", "4a", 0.2517, 0.4121, 0.6056], ["O", "4a", 0.281, 0.4775, 0.0143], ["O", "4a", 0.3237, 0.0637, 0.6995], ["O", "4a", 0.3301, 0.2707, 0.2066], ["O", "4a", 0.3407, 0.3626, 0.3836], ["O", "4a", 0.3435, 0.3301, 0.8555], ["O", "4a", 0.3534, 0.1892, 0.7702], ["O", "4a", 0.3619, 0.02, 0.4164], ["O", "4a", 0.3753, 0.1457, 0.2737], ["O", "4a", 0.3881, 0.4996, 0.3296], ["O", "4a", 0.4423, 0.2114, 0.1171], ["O", "4a", 0.4462, 0.1334, 0.6371], ["O", "4a", 0.4595, 0.4425, 0.6715]], "relaxed_in": "r²SCAN", "starting_structure": "a calculated one from the Materials Project"}, "ground_state": {"method": "r²SCAN", "program": "dft", "energy_above_hull_meV_per_atom": 0, "magnetic_order": "none"}, "notes_on_the_results": {"notes": ["Those differ slightly, which adds to the error of any difference between the runs, and can by itself fail a check.", "Its energy isn't settled. Of the 29 atoms over 5.0 Å away, it moves 5 by more than the 0.5 Å that is allowed. The largest such move is O's 1.12 Å, so the supercell may be too small for it, or the crystal unstable. In a supercell of 78 atoms that repeats every 9.7 Å, the calculation gave 6.17 eV for the exchange of O9–P6 (1.49 Å). A lone swap's energy in this crystal may be very different, so nothing here counts as a value. A learned potential (PET-OMat) gave DFT its first guess. O27–P6 (3.96 Å), O1–P7 (3.49 Å), O18–P5 (1.58 Å), O25–P8 (1.49 Å), O19–P5 (1.48 Å), O11–P1 (1.58 Å), O11–P7 (1.59 Å), O17–P6 (1.59 Å), O2–P2 (1.49 Å), O3–P3 (1.49 Å), O14–P6 (1.59 Å), O1–P1 (1.49 Å), O22–P6 (1.48 Å), O27–P9 (1.49 Å), O7–P4 (1.48 Å), O10–P4 (1.58 Å), O12–P2 (1.59 Å), O20–P4 (1.49 Å), O10–P3 (1.58 Å), O23–P8 (1.49 Å), O1–P4 (3.95 Å), O4–P2 (1.49 Å), O16–P9 (1.59 Å), O26–P7 (1.49 Å), O8–P5 (1.49 Å), O6–P3 (1.49 Å), O21–P7 (1.49 Å), O5–P1 (1.49 Å), O24–P9 (1.49 Å), O15–P4 (1.60 Å), O8–P1 (3.37 Å), O3–P7 (4.16 Å), O9–P2 (3.39 Å), O20–P9 (3.34 Å), O25–P6 (4.53 Å), O3–P4 (4.40 Å), O23–P1 (3.58 Å), O22–P2 (4.02 Å), O21–P2 (3.41 Å), O4–P7 (3.50 Å), O6–P9 (3.61 Å), O20–P8 (3.79 Å), O27–P1 (3.32 Å), O2–P3 (4.84 Å), O1–P5 (4.31 Å), O26–P4 (4.42 Å), O25–P2 (3.67 Å), O26–P1 (3.94 Å), O2–P9 (3.36 Å), O16–P3 (1.59 Å), O22–P7 (3.35 Å), O23–P2 (3.58 Å), O3–P3 (4.13 Å), O25–P8 (5.08 Å), another O2–P3 (4.84 Å) and O27–P6 (4.77 Å) don't count, since on relaxing one of the two atoms goes back to its own site. But the exchange of O27–P6 (3.96 Å) then leaves another defect, with an atom of O 1.0 Å from the nearest O site. That takes only about 5.8 eV, on the relaxation's k-points and with no further check, so the crystal may disorder more easily than its swap suggests."]}, "run_times": {"this_property": ["The learned potential PET-OMat, relaxations of a supercell with an antisite pair, 2 runs (78 atoms): 10 min (86 defect positions) and 54 min (341 defect positions) on 16 vCPUs (AMD EPYC).", "r²SCAN relaxation in a fixed cell, 115 runs (78 atoms, 6 k-points): from 16 s (7 steps) to 3.0 min (spin-polarised, 21 steps) on 16 vCPUs (AMD EPYC), summing to 2.8 h.", "r²SCAN single point, 171 runs (78 atoms): from 13 s (6 k-points) to 53 s (16 k-points, spin-polarised) on 16 vCPUs (AMD EPYC), summing to 78 min.", "r²SCAN relaxation in a fixed cell, unconverged, 2 runs (78 atoms, 6 k-points, 60 steps): 3.1 to 3.2 min each on 16 vCPUs (AMD EPYC).", "r²SCAN single point, 20 runs (78 atoms, 6 k-points, spin-polarised): 67 s to 4.9 min each on 16 vCPUs (AMD EPYC), summing to 36 min.", "Together these used 94 vCPU-hours.", "Its runs, timed or not, include those on the perfect crystal."]}}